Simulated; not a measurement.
{"formula": "LiAcRuH6", "space_group": "P-6m2", "property": "spin–orbit splittings at the band edges", "method": {"name": "r²SCAN with spin–orbit coupling", "program": "dft", "known_error": "In our tests on 11 semiconductors with no atom heavier than tellurium, r²SCAN's split-off energies were typically 5% under the measured ones (in Carrier and Wei, arXiv:cond-mat/0403409), while its gaps are usually too narrow, and its spin splittings have had only one test against measurement (Sakano et al., arXiv:1205.3005)."}, "notes": ["The bands, and so the gap, were made self-consistent with spin–orbit coupling, with no atom moved.", "Coordinates of k are in the reciprocal axes of the conventional cell."], "caution": "Some of these results are doubtful; see the notes after them.", "values": {"r²SCAN_gap_without_the_coupling_eV": 0.22, "r²SCAN_gap_with_the_coupling_eV": 0.12, "valence_top_at": "near k = (0.43, 0.15, 0)", "conduction_bottom_at": "H", "valence_spin_splitting_meV": 300, "valence_spin_splitting_coefficient_α_eV_Å": 0.96, "conduction_spin_splitting_meV": 110}, "structure": {"cell": {"a": 4.818, "c": 4.606}, "sites": [["Li", "1a", 0, 0, 0], ["Ac", "1d", "1/3", "2/3", 0.5], ["Ru", "1e", "2/3", "1/3", 0], ["H", "6n", 0.8162, 0.1838, 0.2448]], "relaxed_in": "r²SCAN", "starting_structure": "a calculated one from the Alexandria database"}, "ground_state": {"method": "r²SCAN", "program": "dft", "energy_above_hull_meV_per_atom": 29, "magnetic_order": "none"}, "notes_on_the_results": {"notes": ["In so narrow a gap the coupling may have inverted the bands, which this calculation doesn't check.", "r²SCAN's gap with the coupling, 0.12 eV, is well under HSE06's with spin–orbit coupling, 0.89, which can make the spin splittings many times too large.", "Without the coupling, neither edge is a threefold level that lies clear of the other bands, so no split-off energy is given.", "Spins at the valence edge: the band's two branches lie 298 meV apart. The edge lies 0.190 Å⁻¹ from M, where time reversal makes them meet, and 84 meV higher than the band there. Near M they part by 2αk, with a linear coefficient α of 0.96 eV Å along [0 1 0] and next to nothing across it. The spins keep mostly to one axis, along [0 0 1]. Their component along it makes up 100% of their squared length, with each direction of k weighted by its splitting squared. Rashba's pattern makes up 52% of the spins' squared length, with the same weights.", "Spins at the conduction edge: the band's two branches lie 111 meV apart, with their spins along [0 0 1]. The edge is a valley away from the k-points at which time reversal makes them meet, so it has no linear coefficient. Of such points the band comes nearest to the edge at L, 181 meV higher, near which its branches part by 2αk, with α of 0.23 eV Å across [2 1 0] and next to nothing along it.", "The remaining notes are on the crystal's structure and ground state.", "In r²SCAN, a gap as narrow as this crystal's is often half the real one, or less."]}, "run_times": {"this_property": ["r²SCAN+SOC single point with band energies (9 atoms, 6×6×6 k-mesh, with a search for the band edges over many further k-points): 26 s on 16 vCPUs (Intel Xeon)."]}}